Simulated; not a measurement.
{"material": "amorphous Al₀.₈Tm₀.₂O₁.₅ on GaAs", "family": "amorphous insulators on silicon, germanium and other cubic channels", "design": {"channel": "GaAs", "host": "Al", "guest": "Tm", "share": 0.2, "nitrogen": 0}, "what": "one periodic stack of amorphous Al₀.₈Tm₀.₂O₁.₅ and GaAs(001), with two interfaces", "formula": "Al48Ga48Tm12As40O102", "method": "A stack is periodic, with two abrupt interfaces on GaAs(001), and has no native oxide, interlayer, hydrogen or fixed charge. Both of the channel's faces end in Ga. The insulator has just enough extra anions to take the electrons of the faces' cut bonds. The insulator was melted and quenched between the faces by the learned potential PET-MAD, with every mass set to 25 u, under restraints that keep the channel whole, its back bonds free of anions, the anions apart and the film unpolarised. Then r²SCAN relaxed it for up to about eight steps at one k-point, with the channel's inner planes held, and lined up the two sides by the potentials at their atoms. The insulator's edges are medians over 6 cells of the glass alone, which PET-MAD quenched and r²SCAN relaxed. They are from PBE0 with 1/ε∞ of exact exchange, in one snapshot of PET-MAD's zero-point and 300 K vibrations. The channel's edges are HSE06's at r²SCAN's lattice, with the valence edge raised as spin–orbit coupling raises r²SCAN's. The code is our DFT code, but for the channel's lattice and spin–orbit shift and the glass's ε∞, which are VASP's.", "check_against_measurements": {"summary": "This method failed its check, against internal photoemission from one group on 12 channels and photoemission from seven groups on silicon. Between channels, a change in the insulator's conduction edge over the channel's valence edge was 0.68 eV off (root mean square), where 0.5 was allowed and predicting no change gives 0.70. A change of insulator was 0.69 eV off for electrons, against 0.64, and 0.87 for holes, against 0.92. Without silica, both were about twice as far off as predicting no change. Against internal photoemission, the conduction edges of insulators other than silica lay 0.5 eV too low on silicon, on average, and 0.5 eV too high on germanium. Barriers for holes were 0.7 eV too high on average, and Al₂O₃'s and HfO₂'s on silicon 0.9 to 2.3 eV too high. Nine of the alloy channels weren't compared, SiGe among them. The channel's gap, which the barrier for electrons subtracts, is unchecked, as are the density, the permittivity and the bonds.", "properties": {}}, "known_limit": "Where our DFT code holds a lanthanide's 4f shell in the core, it uses pslibrary's PAW files with an added f projector. That projector was set by agreement with VASP, so a repeat in VASP isn't wholly independent.", "caveats": ["The potential feels no long-range field, and it sets where the ions near the interface end up, and so the interface's dipole. Melting eight pairs again in r²SCAN moved their mean barriers by up to 0.7 eV, and the standard errors leave that out.", "A stack has a gap if r²SCAN gives it over 0.3 eV at its one k-point. The others are averaged in, and the mean is unsound if they are the majority.", "The learned potential treated Tm as Lu. DFT has Tm with its 4f shell in the core, so the edges leave out any 4f levels.", "By our own rule, a cell is partly crystallised if its cations' strongest Bragg peak is over half a perfect crystal's. Glassy ones have 0.15 to 0.4 of it, and some lie between.", "The hybrid's gaps of these glasses can miss those of real films by about 2 eV either way. Silica's is 9.9 eV against a measured 8.9 (Afanas'ev and Stesmans, 2000)."], "against_photoemission": "This very pair wasn't compared. In the check's Al₂O₃ on GaAs, the insulator's conduction edge over the channel's valence edge is 0.12 eV below one group's measured value, and the barrier for holes is 1.19 eV above what follows from that group's gap of the insulator. This design may miss by another amount.", "this_stack": {"electron_barrier_ev": 1.79, "hole_barrier_ev": 3.895, "r2scan_gap_at_one_k_point_ev": 1.76}, "mean_of_all_stacks": {"electron_barrier_ev": 2.461, "hole_barrier_ev": 3.223, "percent_with_a_gap": 100.0}, "partly_crystallised": false, "strongest_bragg_peak_of_the_cations": 0.151, "mean_atom_of_the_channel_faces": {"bonds_to_insulator_anions": 2.0, "bonds_to_insulator_cations": 0.188, "bonds_along_the_face": 0.0, "share_with_under_four_bonds": 0.0}, "largest_force_left_ev_angstrom": 0.072, "quench_ps": 13.8, "structure_from_learned_potential": {"lattice_angstrom": [[11.336, 0.0, 0.0], [0.0, 11.336, 0.0], [0.0, 0.0, 31.619]], "sites_fractional": [["Ga", 0.9539, 0.9897, 0.4575], ["Ga", 0.2391, 0.2597, 0.4508], ["Ga", 0.0406, 0.5372, 0.4469], ["Ga", 0.257, 0.7536, 0.4456], ["Ga", 0.5322, 0.0347, 0.4531], ["Ga", 0.7472, 0.2308, 0.4473], ["Ga", 0.4613, 0.4788, 0.4488], ["Ga", 0.7662, 0.7721, 0.4496], ["As", 0.1245, 0.3797, 0.4006], ["As", 0.3734, 0.1286, 0.4099], ["As", 0.1214, 0.8895, 0.4104], ["As", 0.379, 0.6281, 0.3996], ["As", 0.6208, 0.3745, 0.4094], ["As", 0.876, 0.1203, 0.4019], ["As", 0.6253, 0.8833, 0.4054], ["As", 0.8787, 0.6296, 0.4071], ["Ga", 0.0005, 0.2515, 0.358], ["Ga", 0.2501, 0.9999, 0.3619], ["Ga", 0.0054, 0.7562, 0.3615], ["Ga", 0.2517, 0.5026, 0.3566], ["Ga", 0.4983, 0.251, 0.361], ["Ga", 0.7481, 0.9993, 0.3577], ["Ga", 0.505, 0.7555, 0.3584], ["Ga", 0.7513, 0.5003, 0.3618], ["As", 0.125, 0.125, 0.3137], ["As", 0.375, 0.375, 0.3137], ["As", 0.125, 0.625, 0.3137], ["As", 0.375, 0.875, 0.3137], ["As", 0.625, 0.125, 0.3137], ["As", 0.875, 0.375, 0.3137], ["As", 0.625, 0.625, 0.3137], ["As", 0.875, 0.875, 0.3137], ["Ga", 0.0, 0.0, 0.2689], ["Ga", 0.25, 0.25, 0.2689], ["Ga", 0.0, 0.5, 0.2689], ["Ga", 0.25, 0.75, 0.2689], ["Ga", 0.5, 0.0, 0.2689], ["Ga", 0.75, 0.25, 0.2689], ["Ga", 0.5, 0.5, 0.2689], ["Ga", 0.75, 0.75, 0.2689], ["As", 0.125, 0.375, 0.2241], ["As", 0.375, 0.125, 0.2241], ["As", 0.125, 0.875, 0.2241], ["As", 0.375, 0.625, 0.2241], ["As", 0.625, 0.375, 0.2241], ["As", 0.875, 0.125, 0.2241], ["As", 0.625, 0.875, 0.2241], ["As", 0.875, 0.625, 0.2241], ["Ga", 0.0, 0.25, 0.1793], ["Ga", 0.25, 0.0, 0.1793], ["Ga", 0.0, 0.75, 0.1793], ["Ga", 0.25, 0.5, 0.1793], ["Ga", 0.5, 0.25, 0.1793], ["Ga", 0.75, 0.0, 0.1793], ["Ga", 0.5, 0.75, 0.1793], ["Ga", 0.75, 0.5, 0.1793], ["As", 0.125, 0.125, 0.1344], ["As", 0.375, 0.375, 0.1344], ["As", 0.125, 0.625, 0.1344], ["As", 0.375, 0.875, 0.1344], ["As", 0.625, 0.125, 0.1344], ["As", 0.875, 0.375, 0.1344], ["As", 0.625, 0.625, 0.1344], ["As", 0.875, 0.875, 0.1344], ["Ga", 0.0016, 0.0018, 0.091], ["Ga", 0.2533, 0.2557, 0.0865], ["Ga", 0.0006, 0.5008, 0.0881], ["Ga", 0.2544, 0.7521, 0.0902], ["Ga", 0.4977, 0.0001, 0.0892], ["Ga", 0.7579, 0.2478, 0.089], ["Ga", 0.5024, 0.4968, 0.0876], ["Ga", 0.7546, 0.749, 0.0924], ["As", 0.1335, 0.3926, 0.04], ["As", 0.3888, 0.1326, 0.0409], ["As", 0.14, 0.8923, 0.0489], ["As", 0.3818, 0.6339, 0.0435], ["As", 0.6459, 0.3807, 0.0433], ["As", 0.8919, 0.1283, 0.043], ["As", 0.6282, 0.8668, 0.049], ["As", 0.8838, 0.6425, 0.0448], ["Ga", 0.0392, 0.2399, 0.9974], ["Ga", 0.252, 0.0176, 0.9971], ["Ga", 0.0275, 0.7651, 0.0036], ["Ga", 0.2336, 0.5581, 0.9954], ["Ga", 0.5521, 0.2309, 0.0005], ["Ga", 0.7518, 0.9963, 0.0089], ["Ga", 0.5387, 0.7223, 0.9998], ["Ga", 0.754, 0.5296, 0.9986], ["O", 0.877, 0.1731, 0.6214], ["O", 0.0873, 0.2437, 0.8637], ["O", 0.112, 0.2291, 0.6528], ["O", 0.2721, 0.9646, 0.8049], ["O", 0.0936, 0.1663, 0.5776], ["O", 0.3153, 0.5985, 0.7604], ["Tm", 0.1533, 0.0943, 0.7781], ["O", 0.6539, 0.124, 0.4796], ["O", 0.6796, 0.368, 0.6915], ["O", 0.5218, 0.33, 0.6319], ["O", 0.3298, 0.1574, 0.6135], ["Al", 0.8686, 0.5708, 0.907], ["Al", 0.7727, 0.4306, 0.8288], ["O", 0.4026, 0.866, 0.8778], ["O", 0.6724, 0.726, 0.4921], ["Al", 0.6607, 0.31, 0.7431], ["Al", 0.9177, 0.9199, 0.7761], ["Al", 0.6661, 0.9722, 0.637], ["Al", 0.452, 0.9226, 0.9235], ["Al", 0.1744, 0.1221, 0.6224], ["Tm", 0.8935, 0.0191, 0.5745], ["O", 0.7642, 0.6309, 0.7126], ["Al", 0.0606, 0.7069, 0.6544], ["Al", 0.119, 0.1892, 0.9184], ["O", 0.1694, 0.6298, 0.4679], ["Al", 0.6797, 0.7898, 0.5404], ["O", 0.2133, 0.0645, 0.7155], ["Al", 0.9264, 0.9489, 0.9262], ["O", 0.1257, 0.2349, 0.4949], ["Al", 0.1752, 0.82, 0.9359], ["Al", 0.3778, 0.2886, 0.6404], ["O", 0.7376, 0.1473, 0.8937], ["Tm", 0.8949, 0.2548, 0.8885], ["O", 0.6178, 0.9586, 0.9041], ["O", 0.2723, 0.2654, 0.9145], ["O", 0.2506, 0.2604, 0.7935], ["O", 0.4256, 0.0134, 0.7427], ["Al", 0.3599, 0.0827, 0.6998], ["O", 0.8771, 0.0458, 0.8074], ["O", 0.7393, 0.6767, 0.9005], ["Al", 0.1744, 0.8866, 0.5957], ["O", 0.9195, 0.6529, 0.6478], ["O", 0.2303, 0.8263, 0.7281], ["O", 0.2228, 0.6982, 0.8298], ["O", 0.1547, 0.8384, 0.8806], ["O", 0.4923, 0.0093, 0.5134], ["O", 0.1756, 0.384, 0.7182], ["Al", 0.6181, 0.1112, 0.9279], ["Tm", 0.3576, 0.3717, 0.7459], ["O", 0.0132, 0.4145, 0.6388], ["O", 0.8322, 0.5852, 0.8043], ["O", 0.8125, 0.9299, 0.6292], ["O", 0.8788, 0.8607, 0.4747], ["Al", 0.4276, 0.2299, 0.9086], ["Tm", 0.2449, 0.5058, 0.5095], ["O", 0.4813, 0.2219, 0.8542], ["O", 0.3127, 0.6156, 0.5591], ["O", 0.7615, 0.1883, 0.7448], ["O", 0.1676, 0.6213, 0.6825], ["Al", 0.1893, 0.6735, 0.7357], ["O", 0.9913, 0.0809, 0.911], ["O", 0.7666, 0.4199, 0.6197], ["O", 0.9399, 0.4547, 0.7339], ["O", 0.0156, 0.2921, 0.943], ["O", 0.934, 0.3235, 0.5577], ["O", 0.8008, 0.9155, 0.7376], ["O", 0.1539, 0.7406, 0.6118], ["O", 0.6495, 0.1008, 0.9835], ["O", 0.6289, 0.0371, 0.7883], ["Al", 0.6333, 0.0686, 0.5357], ["O", 0.8345, 0.8799, 0.8866], ["Al", 0.9918, 0.2733, 0.6082], ["Al", 0.2958, 0.8419, 0.8416], ["O", 0.2389, 0.0368, 0.5041], ["Tm", 0.8294, 0.7981, 0.6796], ["Al", 0.544, 0.7346, 0.8207], ["O", 0.3461, 0.8035, 0.4961], ["O", 0.5833, 0.5604, 0.6246], ["O", 0.6112, 0.8281, 0.65], ["O", 0.299, 0.9056, 0.9555], ["O", 0.5683, 0.046, 0.5992], ["O", 0.7097, 0.1952, 0.5591], ["Al", 0.5685, 0.7121, 0.6105], ["Tm", 0.2875, 0.6065, 0.6243], ["O", 0.043, 0.9634, 0.7506], ["O", 0.6351, 0.449, 0.8553], ["O", 0.2337, 0.4659, 0.8571], ["O", 0.5206, 0.2657, 0.7628], ["Al", 0.1264, 0.9333, 0.7026], ["O", 0.3377, 0.3779, 0.4723], ["O", 0.0101, 0.2157, 0.7622], ["O", 0.8312, 0.2848, 0.823], ["Al", 0.1611, 0.3453, 0.8309], ["O", 0.6145, 0.5911, 0.9751], ["Tm", 0.8613, 0.4923, 0.6728], ["Al", 0.0526, 0.3567, 0.7491], ["Al", 0.9961, 0.3185, 0.5057], ["O", 0.9605, 0.6667, 0.8753], ["O", 0.0185, 0.8313, 0.6834], ["O", 0.7049, 0.4292, 0.7744], ["Al", 0.7186, 0.5813, 0.7617], ["O", 0.5475, 0.8014, 0.948], ["Al", 0.3566, 0.8787, 0.7578], ["Al", 0.3489, 0.9463, 0.5197], ["O", 0.8651, 0.5235, 0.9582], ["O", 0.7235, 0.9416, 0.547], ["O", 0.7165, 0.6889, 0.5835], ["O", 0.0693, 0.9471, 0.5631], ["O", 0.5804, 0.6425, 0.7754], ["Al", 0.4604, 0.631, 0.7392], ["O", 0.699, 0.4506, 0.54], ["O", 0.452, 0.7786, 0.7214], ["O", 0.3015, 0.5166, 0.9472], ["Al", 0.5023, 0.3764, 0.8429], ["Tm", 0.563, 0.5616, 0.9058], ["Al", 0.0729, 0.7419, 0.8447], ["Al", 0.7825, 0.3247, 0.5382], ["Al", 0.7024, 0.0409, 0.7364], ["Al", 0.9714, 0.5484, 0.7783], ["O", 0.6567, 0.0627, 0.6824], ["Al", 0.8291, 0.7487, 0.8509], ["O", 0.846, 0.3051, 0.4862], ["O", 0.414, 0.4478, 0.8056], ["O", 0.4762, 0.5056, 0.7055], ["O", 0.3239, 0.9311, 0.5767], ["O", 0.0629, 0.4307, 0.7993], ["O", 0.8007, 0.9092, 0.9619], ["O", 0.2807, 0.4114, 0.6368], ["O", 0.4521, 0.0804, 0.926], ["Al", 0.8721, 0.1872, 0.7841], ["Tm", 0.723, 0.0025, 0.8468], ["O", 0.5515, 0.2634, 0.9429], ["Al", 0.1465, 0.3761, 0.6638], ["O", 0.4431, 0.4097, 0.8945], ["O", 0.9458, 0.8124, 0.8163], ["Tm", 0.7022, 0.2406, 0.6301], ["O", 0.4373, 0.5679, 0.4961], ["O", 0.6838, 0.7994, 0.832], ["Al", 0.2919, 0.4219, 0.9063], ["Al", 0.3269, 0.5748, 0.8239], ["O", 0.0309, 0.8639, 0.9541], ["Al", 0.4208, 0.692, 0.5268], ["O", 0.0541, 0.4606, 0.4991], ["O", 0.4623, 0.6343, 0.8544], ["O", 0.3768, 0.2347, 0.6929], ["O", 0.4186, 0.8043, 0.8008], ["Tm", 0.4655, 0.1167, 0.7978], ["Al", 0.415, 0.0259, 0.6074], ["Al", 0.704, 0.5291, 0.5856], ["O", 0.8578, 0.4441, 0.8767], ["O", 0.0641, 0.6617, 0.767], ["O", 0.5246, 0.7664, 0.5591], ["O", 0.153, 0.1294, 0.9729], ["Al", 0.1109, 0.0903, 0.5264], ["O", 0.1526, 0.6914, 0.9728], ["O", 0.166, 0.9768, 0.6426], ["Al", 0.5684, 0.4505, 0.664], ["Al", 0.464, 0.8331, 0.6714], ["Al", 0.702, 0.8345, 0.9232], ["O", 0.4108, 0.9764, 0.6609], ["O", 0.4212, 0.7258, 0.6358], ["O", 0.9627, 0.0754, 0.508]]}, "structure_after_r2scan": {"lattice_angstrom": [[11.336, 0.0, 0.0], [0.0, 11.336, 0.0], [0.0, 0.0, 31.619]], "sites_fractional": [["Ga", 0.9463, 0.9815, 0.4559], ["Ga", 0.2267, 0.248, 0.4494], ["Ga", 0.0268, 0.5266, 0.445], ["Ga", 0.245, 0.7399, 0.4442], ["Ga", 0.5179, 0.0232, 0.4514], ["Ga", 0.7324, 0.2182, 0.4463], ["Ga", 0.4508, 0.4682, 0.4488], ["Ga", 0.7586, 0.7624, 0.4489], ["As", 0.1175, 0.3734, 0.3993], ["As", 0.3651, 0.122, 0.4084], ["As", 0.1157, 0.8829, 0.4099], ["As", 0.3755, 0.6217, 0.3995], ["As", 0.6134, 0.3688, 0.4095], ["As", 0.8691, 0.1154, 0.4013], ["As", 0.6191, 0.8769, 0.405], ["As", 0.8718, 0.6242, 0.4052], ["Ga", 0.9944, 0.2459, 0.3576], ["Ga", 0.245, 0.994, 0.3612], ["Ga", 0.0011, 0.7519, 0.3611], ["Ga", 0.2477, 0.4982, 0.3568], ["Ga", 0.4939, 0.2469, 0.3608], ["Ga", 0.7431, 0.9941, 0.3576], ["Ga", 0.5008, 0.7507, 0.3583], ["Ga", 0.7461, 0.495, 0.3615], ["As", 0.125, 0.125, 0.3137], ["As", 0.375, 0.375, 0.3137], ["As", 0.125, 0.625, 0.3137], ["As", 0.375, 0.875, 0.3137], ["As", 0.625, 0.125, 0.3137], ["As", 0.875, 0.375, 0.3137], ["As", 0.625, 0.625, 0.3137], ["As", 0.875, 0.875, 0.3137], ["Ga", 0.0, 0.0, 0.2689], ["Ga", 0.25, 0.25, 0.2689], ["Ga", 0.0, 0.5, 0.2689], ["Ga", 0.25, 0.75, 0.2689], ["Ga", 0.5, 0.0, 0.2689], ["Ga", 0.75, 0.25, 0.2689], ["Ga", 0.5, 0.5, 0.2689], ["Ga", 0.75, 0.75, 0.2689], ["As", 0.125, 0.375, 0.2241], ["As", 0.375, 0.125, 0.2241], ["As", 0.125, 0.875, 0.2241], ["As", 0.375, 0.625, 0.2241], ["As", 0.625, 0.375, 0.2241], ["As", 0.875, 0.125, 0.2241], ["As", 0.625, 0.875, 0.2241], ["As", 0.875, 0.625, 0.2241], ["Ga", 0.0, 0.25, 0.1793], ["Ga", 0.25, 0.0, 0.1793], ["Ga", 0.0, 0.75, 0.1793], ["Ga", 0.25, 0.5, 0.1793], ["Ga", 0.5, 0.25, 0.1793], ["Ga", 0.75, 0.0, 0.1793], ["Ga", 0.5, 0.75, 0.1793], ["Ga", 0.75, 0.5, 0.1793], ["As", 0.125, 0.125, 0.1344], ["As", 0.375, 0.375, 0.1344], ["As", 0.125, 0.625, 0.1344], ["As", 0.375, 0.875, 0.1344], ["As", 0.625, 0.125, 0.1344], ["As", 0.875, 0.375, 0.1344], ["As", 0.625, 0.625, 0.1344], ["As", 0.875, 0.875, 0.1344], ["Ga", 0.0007, 0.0013, 0.0905], ["Ga", 0.2521, 0.2543, 0.0862], ["Ga", 0.0001, 0.4995, 0.0878], ["Ga", 0.2532, 0.7513, 0.0903], ["Ga", 0.4961, 0.9997, 0.0891], ["Ga", 0.7567, 0.2467, 0.0888], ["Ga", 0.5016, 0.4953, 0.088], ["Ga", 0.7535, 0.7492, 0.092], ["As", 0.1296, 0.3872, 0.0385], ["As", 0.3813, 0.1261, 0.0397], ["As", 0.134, 0.8848, 0.0477], ["As", 0.3749, 0.6272, 0.0435], ["As", 0.6384, 0.3744, 0.043], ["As", 0.8855, 0.1231, 0.0418], ["As", 0.6197, 0.8604, 0.0484], ["As", 0.8775, 0.636, 0.044], ["Ga", 0.0314, 0.2335, 0.9963], ["Ga", 0.2428, 0.0089, 0.9959], ["Ga", 0.02, 0.7552, 0.003], ["Ga", 0.2295, 0.5501, 0.9939], ["Ga", 0.5432, 0.2243, 0.9998], ["Ga", 0.7428, 0.9898, 0.0086], ["Ga", 0.5284, 0.7138, 0.9994], ["Ga", 0.7436, 0.5218, 0.9986], ["O", 0.86, 0.1557, 0.6204], ["O", 0.0712, 0.2248, 0.8623], ["O", 0.0915, 0.2087, 0.6526], ["O", 0.258, 0.9471, 0.8032], ["O", 0.0799, 0.1553, 0.5765], ["O", 0.2946, 0.5777, 0.7593], ["Tm", 0.1288, 0.0735, 0.7794], ["O", 0.6388, 0.1099, 0.478], ["O", 0.6566, 0.3428, 0.6909], ["O", 0.5019, 0.3069, 0.6305], ["O", 0.31, 0.1369, 0.6118], ["Al", 0.8519, 0.5557, 0.9064], ["Al", 0.7539, 0.4132, 0.828], ["O", 0.3909, 0.8649, 0.8745], ["O", 0.6678, 0.7042, 0.4902], ["Al", 0.6358, 0.2869, 0.7428], ["Al", 0.8957, 0.8995, 0.7755], ["Al", 0.6438, 0.9502, 0.6358], ["Al", 0.4376, 0.913, 0.9222], ["Al", 0.1544, 0.103, 0.6219], ["Tm", 0.8714, 0.0048, 0.5726], ["O", 0.7422, 0.6081, 0.711], ["Al", 0.0406, 0.6898, 0.6536], ["Al", 0.1046, 0.175, 0.9178], ["O", 0.1586, 0.6137, 0.4649], ["Al", 0.6616, 0.7653, 0.539], ["O", 0.1947, 0.0428, 0.7168], ["Al", 0.9106, 0.9362, 0.9264], ["O", 0.1136, 0.227, 0.4942], ["Al", 0.1626, 0.8102, 0.9352], ["Al", 0.3578, 0.2667, 0.6392], ["O", 0.7217, 0.1348, 0.8923], ["Tm", 0.8801, 0.2414, 0.8882], ["O", 0.6029, 0.9475, 0.9047], ["O", 0.2566, 0.2521, 0.9134], ["O", 0.2302, 0.2411, 0.7923], ["O", 0.4111, 0.9897, 0.7407], ["Al", 0.3399, 0.0605, 0.6995], ["O", 0.8572, 0.0274, 0.8061], ["O", 0.7246, 0.6644, 0.9004], ["Al", 0.1541, 0.869, 0.595], ["O", 0.8997, 0.6351, 0.647], ["O", 0.2109, 0.8056, 0.7272], ["O", 0.2039, 0.6814, 0.8285], ["O", 0.1422, 0.824, 0.8795], ["O", 0.4746, 0.9933, 0.5108], ["O", 0.1565, 0.3639, 0.7172], ["Al", 0.6047, 0.1016, 0.9278], ["Tm", 0.3373, 0.3499, 0.7454], ["O", 0.9957, 0.3961, 0.6374], ["O", 0.8128, 0.5589, 0.8018], ["O", 0.7898, 0.9112, 0.6267], ["O", 0.8743, 0.8503, 0.4717], ["Al", 0.414, 0.2197, 0.9081], ["Tm", 0.2275, 0.4859, 0.5076], ["O", 0.4663, 0.2049, 0.8531], ["O", 0.2887, 0.5978, 0.5578], ["O", 0.7375, 0.1662, 0.7445], ["O", 0.1476, 0.6029, 0.6811], ["Al", 0.1692, 0.653, 0.7347], ["O", 0.9752, 0.0679, 0.9107], ["O", 0.7448, 0.3976, 0.6193], ["O", 0.9207, 0.4321, 0.7326], ["O", 0.0054, 0.2823, 0.9417], ["O", 0.9165, 0.3067, 0.5569], ["O", 0.7786, 0.8949, 0.7368], ["O", 0.1333, 0.7232, 0.6107], ["O", 0.6415, 0.0951, 0.9828], ["O", 0.6062, 0.0161, 0.7881], ["Al", 0.6159, 0.0466, 0.534], ["O", 0.8182, 0.8686, 0.8864], ["Al", 0.9745, 0.2558, 0.6073], ["Al", 0.2815, 0.8246, 0.8407], ["O", 0.2212, 0.0234, 0.5022], ["Tm", 0.8074, 0.7785, 0.6783], ["Al", 0.5276, 0.716, 0.8198], ["O", 0.3275, 0.789, 0.4954], ["O", 0.5583, 0.5362, 0.6229], ["O", 0.5917, 0.8053, 0.649], ["O", 0.2866, 0.897, 0.9532], ["O", 0.5483, 0.0235, 0.5975], ["O", 0.6985, 0.1669, 0.5584], ["Al", 0.5487, 0.6891, 0.6093], ["Tm", 0.2666, 0.5865, 0.6235], ["O", 0.0222, 0.942, 0.7504], ["O", 0.6172, 0.4341, 0.8548], ["O", 0.2157, 0.4495, 0.8562], ["O", 0.4963, 0.2404, 0.7618], ["Al", 0.1064, 0.9134, 0.7028], ["O", 0.3285, 0.3644, 0.4697], ["O", 0.9877, 0.1949, 0.76], ["O", 0.8149, 0.2681, 0.822], ["Al", 0.1445, 0.3277, 0.8302], ["O", 0.6031, 0.5819, 0.9748], ["Tm", 0.8426, 0.4731, 0.6716], ["Al", 0.0339, 0.3353, 0.7482], ["Al", 0.9792, 0.3057, 0.5048], ["O", 0.9437, 0.6515, 0.8749], ["O", 0.9975, 0.8147, 0.682], ["O", 0.679, 0.4064, 0.7738], ["Al", 0.6979, 0.5578, 0.7604], ["O", 0.5309, 0.7894, 0.9468], ["Al", 0.3386, 0.8573, 0.7564], ["Al", 0.3302, 0.9321, 0.5183], ["O", 0.851, 0.5084, 0.9574], ["O", 0.7046, 0.9181, 0.5436], ["O", 0.6948, 0.6626, 0.582], ["O", 0.0511, 0.9357, 0.5628], ["O", 0.5616, 0.6226, 0.7746], ["Al", 0.4405, 0.6088, 0.7388], ["O", 0.6734, 0.4211, 0.5396], ["O", 0.4316, 0.7549, 0.7198], ["O", 0.2976, 0.5079, 0.9452], ["Al", 0.4864, 0.359, 0.8412], ["Tm", 0.5423, 0.5437, 0.9066], ["Al", 0.0557, 0.7268, 0.8449], ["Al", 0.765, 0.301, 0.538], ["Al", 0.6779, 0.0192, 0.7361], ["Al", 0.9525, 0.5268, 0.777], ["O", 0.6377, 0.0424, 0.681], ["Al", 0.8114, 0.7371, 0.8526], ["O", 0.8292, 0.2895, 0.4858], ["O", 0.396, 0.4303, 0.8045], ["O", 0.4553, 0.4838, 0.7046], ["O", 0.3039, 0.9131, 0.575], ["O", 0.0464, 0.4106, 0.7978], ["O", 0.7862, 0.898, 0.9617], ["O", 0.2603, 0.3894, 0.6351], ["O", 0.439, 0.0711, 0.9264], ["Al", 0.8506, 0.1691, 0.7829], ["Tm", 0.7031, 0.9882, 0.8465], ["O", 0.5394, 0.2555, 0.942], ["Al", 0.1273, 0.3553, 0.6631], ["O", 0.425, 0.3917, 0.8925], ["O", 0.9271, 0.7941, 0.816], ["Tm", 0.6833, 0.2161, 0.6316], ["O", 0.4187, 0.5546, 0.4957], ["O", 0.6666, 0.7828, 0.8316], ["Al", 0.2751, 0.4085, 0.9057], ["Al", 0.3089, 0.5576, 0.8231], ["O", 0.018, 0.8518, 0.9531], ["Al", 0.3968, 0.6763, 0.527], ["O", 0.0335, 0.4488, 0.4968], ["O", 0.4431, 0.6185, 0.8542], ["O", 0.3553, 0.2125, 0.6915], ["O", 0.4, 0.7819, 0.7993], ["Tm", 0.439, 0.0911, 0.7985], ["Al", 0.3949, 0.0057, 0.6065], ["Al", 0.6793, 0.5028, 0.5846], ["O", 0.8402, 0.4294, 0.8758], ["O", 0.0416, 0.6412, 0.7641], ["O", 0.5066, 0.7458, 0.5576], ["O", 0.1409, 0.1184, 0.9719], ["Al", 0.096, 0.0791, 0.526], ["O", 0.1451, 0.6817, 0.9715], ["O", 0.1476, 0.9583, 0.6421], ["Al", 0.547, 0.4274, 0.6632], ["Al", 0.4437, 0.8113, 0.6702], ["Al", 0.6855, 0.8222, 0.9241], ["O", 0.3909, 0.955, 0.6595], ["O", 0.4011, 0.7066, 0.6335], ["O", 0.9489, 0.0665, 0.5065]]}, "definitions": "The barrier for holes is the channel's valence edge less the insulator's, and that for electrons is the insulator's conduction edge less the channel's. By our own rule, the glass's valence edge passes over one filled level for every 20 anions, which in oxides usually puts it 0.2 to 0.7 eV under the highest, and with nitrogen can put it further. Its conduction edge passes over up to as many empty levels that are spread over fewer than ten atoms.", "run_times": ["r²SCAN and HSE06 on the channel's crystal in our DFT code (8 atoms): 46 s on 16 vCPUs (Intel Xeon).", "melt, quench and vibrations of the glass with PET-MAD, 6 runs (115 atoms): 1,671 to 4,389 s each on 4 vCPUs (AMD EPYC, Intel Xeon).", "r²SCAN relaxation of the glass in our DFT code, 6 runs (115 atoms): 148 to 397 s each on 16 vCPUs (AMD EPYC, Intel Xeon).", "levels of the glass in our DFT code, once with HSE06 and twice with dielectric-dependent PBE0, 6 runs (115 atoms): 189 to 371 s each on 16 vCPUs (AMD EPYC, Intel Xeon).", "melt and quench of the insulator on the channel with PET-MAD, 10 runs (250 atoms): 605 to 2,055 s each on 16 vCPUs (AMD EPYC, Intel Xeon).", "r²SCAN relaxation of the stack in our DFT code, 10 runs (250 atoms): 221 to 804 s each on 16 vCPUs (AMD EPYC, Intel Xeon)."]}